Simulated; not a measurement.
{"formula": "Ni15CuZn4", "space_group": "P4/mmm", "property": "electric field gradients and quadrupole couplings", "method": {"name": "r²SCAN", "program": "our DFT code", "known_error": "In our tests on 74 crystals, none a known magnet or with a U, 83 quadrupole couplings lay typically 10% from the measured ones, but small ones can be far off, and in four salts with nearly degenerate d orbitals Fe's Mössbauer splittings were mostly 1.6 to 3 times too large."}, "notes": ["The gradients are for atoms at rest. Vzz is the tensor's principal value of largest size. A coupling is the size of eQVzz/h, for the isotope's tabulated quadrupole moment Q (Stone, IAEA, INDC(NDS)-0833, 2021). A site's number counts its element's sites in the structure's order.", "The gradients are those of the magnetic state, whose order, uneven filling of the orbitals or slight distortion can give a site a gradient or an asymmetry that the structure's symmetry forbids. Where it makes a site's atoms differ, the largest is given. An NQR line leaves out the hyperfine field of that order, which would split it.", "The remaining notes are on the crystal's structure and ground state.", "r²SCAN can give a metal moments that are too large, or that the real one lacks, and can choose the wrong order."], "caution": "Some of these results are doubtful; see the notes after them.", "structure": {"cell": {"a": 3.526, "c": 17.613}, "sites": [["Ni", "1a", 0, 0, 0], ["Ni", "2e", 0, 0.5, 0.5], ["Ni", "2g", 0, 0, 0.1985], ["Ni", "2g", 0, 0, 0.3995], ["Ni", "4i", 0, 0.5, 0.0982], ["Ni", "4i", 0, 0.5, 0.2989], ["Cu", "1c", 0.5, 0.5, 0], ["Zn", "2h", 0.5, 0.5, 0.1986], ["Zn", "2h", 0.5, 0.5, 0.3995]], "relaxed_in": "r²SCAN", "starting_structure": "a calculated one from the Alexandria database"}, "values": {"sites": {"Ni1": {"Vzz_1e21_V_per_m2": 1.05, "asymmetry": 0.0, "isotope": "61Ni", "quadrupole_coupling_size_MHz": 4.1, "highest_NQR_line_MHz": 2.05}, "Ni2": {"Vzz_1e21_V_per_m2": -0.63, "asymmetry": 0.08, "isotope": "61Ni", "quadrupole_coupling_size_MHz": 2.47, "highest_NQR_line_MHz": 1.24}, "Ni3": {"Vzz_1e21_V_per_m2": -0.23, "asymmetry": 0.0, "isotope": "61Ni", "quadrupole_coupling_size_MHz": 0.897, "highest_NQR_line_MHz": 0.448}, "Ni4": {"Vzz_1e21_V_per_m2": -0.5, "asymmetry": 0.0, "isotope": "61Ni", "quadrupole_coupling_size_MHz": 1.95, "highest_NQR_line_MHz": 0.974}, "Ni5": {"Vzz_1e21_V_per_m2": 0.61, "asymmetry": 0.09, "isotope": "61Ni", "quadrupole_coupling_size_MHz": 2.4, "highest_NQR_line_MHz": 1.2}, "Ni6": {"Vzz_1e21_V_per_m2": -0.32, "asymmetry": 0.7, "isotope": "61Ni", "quadrupole_coupling_size_MHz": 1.24, "highest_NQR_line_MHz": 0.67}, "Cu": {"Vzz_1e21_V_per_m2": -0.11, "asymmetry": 0.0, "Vzz_axis": "along c", "isotope": "63Cu", "quadrupole_coupling_size_MHz": 0.574, "highest_NQR_line_MHz": 0.287}, "Zn1": {"Vzz_1e21_V_per_m2": -0.04}, "Zn2": {"Vzz_1e21_V_per_m2": -0.01}}}, "ground_state": {"method": "r²SCAN", "program": "our DFT code", "energy_above_hull_meV_per_atom": 29, "magnetic_order": "ferromagnetic"}, "notes_on_the_results": {"notes": ["By Löwdin's projections, Cu's d orbitals hold 9.73 electrons, and dxy + dx²−y² − (dxz + dyz)/2 − dz² is −0.01, with z along the axis of Vzz. These counts move charge from anions to cations, so they compare only between sites with like neighbours, and to about 0.03 electron. A positive imbalance makes Vzz more positive, but uneven p orbitals, which aren't counted, often outweigh it.", "The gradient at Ni1, Ni2, Ni3, Ni4, Ni5 and Ni6 is less sure than the known error says. In our repeats of gradients over 0.3 × 10²¹ V/m² that passed our other checks, our DFT code's and VASP's sizes differed by over a quarter at 17 of 48 sites of Ni and 12 of 44 of Ir, against 4% of all others.", "At Ni1, Ni2, Ni3, Ni4, Ni5, Ni6, Zn1 and Zn2, a coarser mesh of k-points may change the gradient by up to a quarter, or by 0.04 × 10²¹ V/m² where it is small.", "At Zn1 the asymmetry comes out as 0.00, and 67Zn's coupling and highest NQR line as 0.115 and 0.034 MHz. Only Vzz is given as a value, and it shows only that the gradient is near zero, since in a metal so small a one may be mostly the k-mesh's noise.", "At Zn2 the asymmetry comes out as 0.00, and 67Zn's coupling and highest NQR line as 0.018 and 0.005 MHz. Only Vzz is given as a value, and it shows only that the gradient is near zero, since in a metal so small a one may be mostly the k-mesh's noise."]}, "run_times": {"this_property": ["Our DFT code, r²SCAN single point with electric field gradients, 2 runs (20 atoms, spin-polarised): 1.8 min (900 k-points) and 2.4 min (392 k-points) on 16 vCPUs (Intel Xeon).", "Our DFT code, r²SCAN single point (20 atoms, 968 k-points, spin-polarised): 4.4 min on 16 vCPUs (Intel Xeon).", "Together these used 2.3 vCPU-hours."]}}